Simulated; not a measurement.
{"formula": "IrCu4Zn4", "space_group": "I4/mmm", "property": "electric field gradients and quadrupole couplings", "method": {"name": "r²SCAN", "program": "dft", "known_error": "These runs use's own PAW data, which differ from the ground state's."}, "notes": ["The gradients are for atoms at rest. Vzz is the tensor's principal value of largest size. A coupling is the size of eQVzz/h, for the isotope's tabulated quadrupole moment Q (Stone, IAEA, INDC(NDS)-0833, 2021).", "Spin–orbit coupling is left out, which can move the gradients at and beside Ir. In our tests it moved some heavy elements' by next to nothing, and Bi's in Bi₂Se₃ by over half."], "caution": "Some of these results are doubtful; see the notes after them.", "values": {"sites": {"Ir": {"Vzz_1e21_V_per_m2": 7.99, "asymmetry": 0.0, "Vzz_axis": "along c", "isotope": "191Ir", "quadrupole_coupling_size_MHz": 158, "highest_NQR_line_MHz": 78.8}, "Cu": {"Vzz_1e21_V_per_m2": -3.16, "asymmetry": 0.82, "isotope": "63Cu", "quadrupole_coupling_size_MHz": 16.8, "highest_NQR_line_MHz": 9.32}, "Zn": {"Vzz_1e21_V_per_m2": -2.75, "asymmetry": 0.97, "isotope": "67Zn", "quadrupole_coupling_size_MHz": 8.12, "highest_NQR_line_MHz": 2.16}}}, "structure": {"cell": {"a": 7.797, "c": 3.75}, "sites": [["Ir", "2a", 0, 0, 0], ["Cu", "8i", 0.3398, 0, 0], ["Zn", "8h", 0.3325, 0.3325, 0]], "relaxed_in": "r²SCAN", "starting_structure": "a calculated one from the Alexandria database"}, "ground_state": {"method": "r²SCAN", "program": "dft", "energy_above_hull_meV_per_atom": 57, "magnetic_order": "none"}, "notes_on_the_results": {"notes": ["By Löwdin's projections in the DFT code, Ir's d orbitals hold 8.61 electrons, and dxy + dx²−y² − (dxz + dyz)/2 − dz² is −0.03, with z along the axis of Vzz. These counts move charge from anions to cations, so they compare only between sites with like neighbours, and to about 0.03 electron. A positive imbalance makes Vzz more positive, but uneven p orbitals, which aren't counted, often outweigh it.", "The gradient at Ir is less sure than the known error says.", "At Cu and Zn, a coarser mesh of k-points may change the gradient by up to a quarter, or by 0.04 × 10²¹ V/m² where it is small.", "Where the asymmetry is near 1, Vzz's sign and axis say little."]}, "run_times": {"this_property": ["r²SCAN single point with electric field gradients (9 atoms, 3,993 k-points): 2.1 min on 4 vCPUs (Intel Xeon).", "r²SCAN single point with electric field gradients on a coarser k-mesh as a check (9 atoms, 1,536 k-points): 42 s on 4 vCPUs (Intel Xeon).", "r²SCAN single point (9 atoms, 1,029 k-points): 31 s on 4 vCPUs (Intel Xeon).", "Together these used 13 vCPU-minutes."]}}